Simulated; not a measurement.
{"formula": "TiTaCu2Si4", "space_group": "P4mm", "property": "Bader charges", "method": {"name": "r²SCAN, with Bader's analysis of the density", "program": "our DFT code", "known_error": "In our tests on over 100 crystals, our DFT code's and VASP's mean charges of an element differed by 0.01 e in the median, and by about 0.3 e at most, in perchlorates, where our DFT code's match a calculation with all the electrons."}, "notes": ["Sites are numbered by element in the order of the structure's list, and are given only where an element's atoms differ by 0.05 e or more.", "A Bader charge is not an oxidation state: in a salt it's usually smaller, and in an alloy it also counts how the atoms share the space.", "Our own script averages the atoms' charges, and gives any maximum of the density on a bond between two like atoms of a non-metal or metalloid to those atoms.", "Electrons between the atoms, as in an electride, count as an atom's unless the density has a maximum there.", "The values leave out spin–orbit coupling."], "structure": {"cell": {"a": 3.559, "c": 8.665}, "sites": [["Ti", "1a", 0, 0, 0], ["Ta", "1b", 0.5, 0.5, 0.4562], ["Cu", "2c", 0.5, 0, 0.7352], ["Si", "1a", 0, 0, 0.5513], ["Si", "1b", 0.5, 0.5, 0.9213], ["Si", "2c", 0.5, 0, 0.2257]], "relaxed_in": "r²SCAN", "starting_structure": "a calculated one from the Open Quantum Materials Database"}, "values": {"mean_charges_e": {"Ti": 1.29, "Ta": 1.08, "Cu": -0.23, "Si": -0.48}, "charges_of_unlike_sites_e": {"Si1": -0.5, "Si2": -0.54, "Si3": -0.44}, "mean_basin_volumes_Å3": {"Ti": 9.8, "Ta": 14.2, "Cu": 11.8, "Si": 15.5}}, "ground_state": {"method": "r²SCAN", "program": "our DFT code", "energy_above_hull_meV_per_atom": 0, "magnetic_order": "none"}, "run_times": {"this_property": ["Our DFT code, r²SCAN single point with Bader charges (8 atoms, 784 k-points): 32 s on 4 vCPUs (AMD EPYC)."]}}